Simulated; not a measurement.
{"fragment": "(CH3)2NNH2", "formula": "C2H8N2", "face": "Co(0001)", "about": "Part of a network of reactions for the thermal atomic layer deposition of Co on itself. The slab was cut from the crystal at rev-vdW-DF2's lattice (a = 2.478, c = 4.003 Å), and is 6.0 Å thick, with its lowest 50% of atoms held. It's a magnet in rev-vdW-DF2, with up to 1.7 μB on an atom, and the learned potentials that proposed its structures take no spin. In rev-vdW-DF2's tests of this slab with Cl, CO and an adatom, a finer k-mesh than the energies' moved an energy of adsorption by up to 0.02 eV (1.2%), a wider cell (where the site was the same) by 0.01 eV (0.7%), and more held layers by 0.02 eV (0.9%), where the percentages are of those energies' mean size. r²SCAN+rVV10 makes the clean slab a stronger magnet than rev-vdW-DF2 does (1.80 μB an atom against 1.67), and can stand apart on it: counted from CH₄ and H₂, it puts a C atom 0.67 eV higher, against at most 0.13 on the pure metals without spin.", "method": "Plane-wave PAW DFT. rev-vdW-DF2 made the structures and vibrations, from starts that learned potentials proposed, and r²SCAN+rVV10, optB88-vdW and RPBE are single points on those structures. optB88-vdW is close kin to rev-vdW-DF2, so their agreement shows little, and RPBE has no dispersion, so it binds large fragments too weakly. A star marks what is adsorbed. Each fragment is alone in its cell on a clean face, where a film that grows is crowded and rough. Energies are electronic, with no zero-point energy unless they say so. The slab is Co64, with its lowest 32 atoms held, in a cell of 0.85 nm² by 22.5 Å, with a dipole correction. Its k-mesh is 2×2 shifted for structures and 3×3 shifted for energies, which are extrapolated from a Gaussian smearing of 0.2 eV. Each energy had a search for lower electronic states. rev-vdW-DF2's also tested for a magnet, and the other methods have spin only where it found one. Free molecules and solids were relaxed in rev-vdW-DF2 too, in cells and meshes of their own, and each method has one cutoff for them and the slab. Atoms count as bonded within 1.22 times the sum of their covalent radii plus 0.1 Å, and hollows of different stacking aren't told apart. Wavenumbers are with the slab held still, so by the reduced mass the stretch of a bond to one of its atoms is too low, by up to about half where that atom is much the lighter.", "search": "The learned potential PET-MAD relaxed 112 starts, which were made by docking it at random sites. It then tried 64 changes to the lowest. Another learned potential relaxed 144 more starts. DFT relaxed 3 of the proposed structures.", "known_errors": ["Against 9 binding energies of H, O and small molecules on Ru, Rh and Ir, derived from measurements, the mean absolute error was 0.33 eV (29% of the mean size) in rev-vdW-DF2, 0.49 (43%) in r²SCAN+rVV10, 0.33 (29%) in optB88-vdW and 0.29 (25%) in RPBE. In rev-vdW-DF2, all of them were too strong. RPBE's error is mostly that of NH₃ and two alkanes, which it binds too weakly or not at all. In rev-vdW-DF2, 7 differences between them of over 0.2 eV (0.61 on average) were 25% off, and 100% had the right sign. So rev-vdW-DF2 missed our pass mark (0.2 eV and 25%, with differences under 50% off and 85% right in sign). Trends between faces are barely tested. No measured case had a halogen, a precursor or a large ligand, or was on Mo or a compound.", "A random 75 early fragments were searched again, about three times as hard and from another seed. In rev-vdW-DF2 that found a state over 0.1 eV lower (3% of a mean formation energy) in 6 of them, by at most 0.8 eV. The larger ones among them had had about 50 to 65 starts on PET-MAD, where later ones have 112."], "adsorption_energy_eV": {"reaction": "(CH3)2NNH2(g) → (CH3)2NNH2*", "rev-vdW-DF2": -1.32, "r²SCAN+rVV10": -1.51, "optB88-vdW": -1.35, "RPBE": -0.09, "range": "1.42 eV, 133% of their mean size (0.19 eV without RPBE)", "signs": "agree"}, "formation_energy_eV": {"reaction": "2 CH4(g) + 2 NH3(g) → (CH3)2NNH2* + 3 H2(g)", "rev-vdW-DF2": 2.08, "r²SCAN+rVV10": 2.24, "optB88-vdW": 2.03, "RPBE": 3.82, "range": "1.79 eV, 70% of their mean size (0.21 eV without RPBE)", "signs": "agree"}, "desorption": {"about": "Whole, by detailed balance with an ideal gas, assuming that every collision sticks with no barrier, on 15 sites a nm². It may react sooner. The adsorbate's atoms vibrate harmonically on a rigid slab, with imaginary modes and those under 50 cm⁻¹ raised to that, which understates the entropy of what is loosely bound.", "°C": [200, 300, 400], "rev-vdW-DF2_zero_point_change_on_adsorbing_eV": 0.06, "free_energy_of_adsorption_at_10_Pa_eV": {"rev-vdW-DF2": [0.05, 0.32, 0.58], "r²SCAN+rVV10": [-0.15, 0.12, 0.39], "optB88-vdW": [0.01, 0.28, 0.55]}, "log10_rate_constant_per_s": {"rev-vdW-DF2": [4.5, 6.8, 8.3], "r²SCAN+rVV10": [2.5, 5.1, 6.9], "optB88-vdW": [4.2, 6.5, 8.1], "range": [2.0, 1.7, 1.4]}, "unbound_at_this_structure_or_too_weakly_bound_for_a_rate_in": ["RPBE"]}, "in_rev-vdW-DF2": {"bonded": "N to 1 Co (×2)", "bonds_to_the_slab_Å": {"N5–Co(s)": [2.19], "N10–Co(s)": [2.06]}, "own_bonds_Å": {"C1–N5": 1.47, "N5–C6": 1.48, "N5–N10": 1.49}, "bader_charge_e": 0.1, "bader_charges_e": {"C1": 0.28, "N5": -0.66, "C6": 0.28, "N10": -0.71}, "work_function_eV": {"clean": 5.21, "with_it": 3.41}, "d_band_centre_of_the_bonded_atoms_when_clean_eV": -1.39, "moment_of_the_cell_μB": {"clean": 106.89, "with_it": 106.41}, "largest_move_of_a_slab_atom_Å": 0.13, "wavenumbers_cm-1": "58 93 95 173 187 269 286 344 378 424 472 507 752 915 985 1050 1071 1083 1155 1193 1289 1377 1399 1408 1417 1430 1436 1549 2865 2880 2946 2967 3021 3024 3262 3353", "poses_and_their_eV_above_it_on_the_structures_mesh": [["N to 1 Co (×2)", 0.0], ["N to 1 Co", 0.16], ["N to 1 Co", 0.23]], "structure_Å": "C1 0.00 0.00 2.94; H2 0.69 -0.86 2.93; H3 -0.22 0.31 3.98; H4 0.48 0.83 2.39; N5 -1.24 -0.40 2.25; C6 -1.95 -1.42 3.05; H7 -2.90 -1.67 2.55; H8 -2.13 -1.05 4.08; H9 -1.32 -2.32 3.07; N10 -2.10 0.81 2.10; H11 -1.75 1.56 2.72; H12 -3.05 0.57 2.41; Co(s) -0.98 -0.89 0.13; Co(s) -2.23 1.27 0.10"}, "run_times": ["a search for a fragment's poses with the learned potential PET-MAD (76 atoms): 577 s on 16 vCPUs (Intel Xeon).", "relaxations with a learned potential, and not DFT (76 atoms): 14 s on one shared H100.", "rev-vdW-DF2 relaxation of a slab, 4 runs (64 to 76 atoms): 82 to 390 s each on 16 vCPUs (AMD EPYC, Intel Xeon).", "rev-vdW-DF2 single point on a slab, with a search for lower electronic states, 3 runs (64 to 76 atoms): 138 to 294 s each on 16 vCPUs (AMD EPYC, Intel Xeon).", "r²SCAN+rVV10 single point on a slab, with a search for lower electronic states, 2 runs (64 to 76 atoms): 241 to 341 s each on 16 vCPUs (AMD EPYC).", "optB88-vdW single point on a slab, with a search for lower electronic states, 2 runs (64 to 76 atoms): 277 to 514 s each on 16 vCPUs (Intel Xeon).", "RPBE single point on a slab, with a search for lower electronic states, 2 runs (64 to 76 atoms): 124 to 369 s each on 16 vCPUs (AMD EPYC, Intel Xeon).", "rev-vdW-DF2 force constants of an adsorbate by finite differences in the DFT code, 2 runs (76 atoms): 1,191 to 1,420 s each on 16 vCPUs (AMD EPYC)."]}